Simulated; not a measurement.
{"formula": "ScGa2AlO6", "space_group": "C2/c", "property": "band gap under pressure", "method": {"name": "r²SCAN, from cells of slightly less and more volume with the shape and atoms relaxed, at 0 K", "program": "dft", "known_error": "In our tests of r²SCAN on nine mostly stiff crystals without moments, the gap's dE/d ln V was on average 1.0 eV from the measured one and its dE/dP 7 meV per GPa, though a soft crystal's error per GPa can be many times that."}, "notes": ["The remaining notes are on the crystal's structure and ground state.", "The gap in r²SCAN is typically 20 to 30% too narrow, by our tests."], "values": {"gap_slope_with_pressure_meV_per_GPa": 32.8, "gap_slope_with_log_volume_eV": -5.95, "least_direct_gap_slope_with_log_volume_eV": -6.03, "hydrostatic_bulk_modulus_GPa": 181}, "structure": {"cell": {"a": 9.391, "b": 8.886, "c": 5.202, "beta": 98.39}, "sites": [["Sc", "4e", 0, 0.097, 0.25], ["Ga", "8f", 0.1859, 0.4072, 0.2965], ["Al", "4e", 0, 0.7262, 0.25], ["O", "8f", 0.1057, 0.2587, 0.0819], ["O", "8f", 0.1139, 0.0988, 0.6319], ["O", "8f", 0.1305, 0.4127, 0.6276]], "relaxed_in": "r²SCAN", "starting_structure": "a calculated one from the Alexandria database"}, "ground_state": {"method": "r²SCAN", "program": "dft", "energy_above_hull_meV_per_atom": 36, "band_gap_eV": 3.89, "magnetic_order": "none"}, "notes_on_the_results": {"notes": ["With 2% less and more volume (steps of 0.02 in ln V), and the shape and atoms relaxed, the pressure changes by +3.78 and −3.47 GPa, which is a bulk modulus of 181 GPa. Each 1% of volume changes a by 0.42%, b by 0.38% and c by 0.22%, and the angles too.", "The r²SCAN gap changes by +119 meV when squeezed and by −119 meV when stretched, so dE/d ln V is −5.95 eV and dE/dP is 32.8 meV per GPa.", "The least direct gap changes by +121 meV when squeezed and by −120 meV when stretched, so its dE/d ln V is −6.03 eV and its dE/dP is 33.3 meV per GPa."]}, "run_times": {"this_property": ["r²SCAN relaxation in a fixed cell, 7 runs (20 atoms, 196 k-points): from 14 s (2 steps) to 27 s (5 steps) on 16 vCPUs (AMD EPYC), summing to 2.5 min.", "r²SCAN single point with band energies, 3 runs (20 atoms, 48 k-points): from 7 s (bands at 51 k-points) to 8 s (bands at 59 k-points) on 16 vCPUs (AMD EPYC), summing to 23 s.", "Together these used 46 vCPU-minutes."]}}